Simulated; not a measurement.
{"property": "migration barrier, by several methods", "host": "MoS2", "host_structure": "bulk 2H", "defect": "interstitial Si", "charge": 2, "unpaired_electrons": 0, "definition": "The highest point of the lowest path that was found on which the guest can travel without end in at least one direction, counted from the defect's lowest form (a form is a relaxed local minimum), at a fixed charge and spin. As for diffusion in equilibrium, the path needn't pass through that form, though a guest that starts there has to get out of it first. The guest may take a host atom's site while that atom stays beside it (within 3.3 Å for the lowest form, unless the path has a lower one, and about 4.7 Å on the way, or 0.3 Å more in the larger cell). It leaves out the energy to form the defect, and any trapping at others. That path is r²SCAN's, for travel within the (0 0 1) plane. A rough first look in r²SCAN tried the charges +4, +2 and 0, and set aside +4, for which it had no lowest form that held its carriers. This one was taken as the lowest of the rest over part of the gap. It needn't be the stable one at a given Fermi level.", "in_every_method": "The structures are r²SCAN's, in fixed supercells on the host's measured lattice (Physical Review B 65, 092105, 2002), and the other methods' values are at those. A method shares the doubts of those that it builds on. There is no zero-point, thermal or spin–orbit term, and the two functionals have no added dispersion term. The values are for supercells with no spin polarisation, and a state with opposite moments on two parts of the defect can be lower. A charged cell has a uniform background, and no correction, which would nearly cancel in a barrier.", "check_against_measurements": "Only the two functionals were set against measurements of anything like this defect. The search can miss a lower form or path, which no later method would mend, and a measured barrier can include trapping or be along a harder direction.", "methods": [{"method": "r²SCAN", "program": "dft", "how": "Plane-wave PAW DFT, on the host's measured lattice (Physical Review B 65, 092105, 2002), with the supercell fixed and all atoms free, but for one far atom in each layer, whose two coordinates along the layer were fixed to keep the layers in register. Forms were relaxed from many starts and joined by climbing-image elastic bands, in r²SCAN at 420 eV, in 72 sites with one mean-value k-point. The search then went on from its low forms and hops in 192 sites with one mean-value k-point. In all it took 59 relaxations and 30 bands in r²SCAN. r²SCAN's barrier is from single points on the deciding structures, at 520 eV with 2×2×2 k-points. Those runs were made earlier, and aren't among the times below.", "known_error": "It missed 10 loosely measured barriers of interstitials, most in nitrides, by 0.43 eV on average (at worst 1.15 too low).", "barrier_eV": 1.31}, {"method": "HSE06", "program": "dft", "how": "r²SCAN's value, plus the change from r²SCAN to HSE06 in self-consistent single points, in 72 sites at 520 eV with one mean-value k-point.", "known_error": "With its own structures it did about as well as r²SCAN on those.", "barrier_eV": 1.27}, {"method": "RPA+ on r²SCAN's orbitals", "program": "dft", "how": "r²SCAN's value, plus the change from r²SCAN to exact exchange with random-phase correlation and a local short-range correction, evaluated once on r²SCAN's orbitals. That is for the whole cell of 72 sites at 500 eV, without the cores' correlation, at the one k-point (½, ½, 0).", "known_error": "It wasn't checked on this sort of defect, and was no nearer than r²SCAN to other guests' measured barriers. Another k-point moved its change by up to 0.24 eV in a test with a small gap, and by 0.03 or less in four others.", "barrier_eV": 1.26, "each_run_with_its_scf": ["26.2 minutes on 32 vCPUs, with 23 GiB", "25.2 minutes on 32 vCPUs, with 23 GiB"]}, {"method": "RPA+ on HSE06's orbitals", "program": "dft", "how": "HSE06's value, plus the change from HSE06 to exact exchange with random-phase correlation and a local short-range correction, evaluated once on HSE06's orbitals. That is for the whole cell of 72 sites at 500 eV, without the cores' correlation, at the one k-point (½, ½, 0).", "known_error": "It wasn't checked on this sort of defect, and was no nearer than r²SCAN to other guests' measured barriers. Other k-points moved its change by up to 0.05 eV in five hops in Si and Ge.", "doubts": ["Some of these results are doubtful; see the notes after them."], "barrier_eV": 1.25, "each_run_with_its_scf": ["32.0 minutes on 32 vCPUs, with 29 GiB", "37.2 minutes on 32 vCPUs, with 29 GiB"], "notes_on_the_results": {"doubts": ["The program warned of gap_may_close, as given below."]}}, {"method": "CCSD(T) embedded in RPA+", "program": "dft", "how": "The value in RPA+ on HSE06's orbitals, plus the change when coupled cluster with singles, doubles and perturbative triples replaces it for 58 electrons on and around 1 Si and 7 S, in the same cell and at the same k-point. It keeps about 8 to 11 virtual natural orbitals for each occupied one, with an MP2 correction for more. The rest of the crystal stays in RPA+.", "known_error": "It wasn't checked on this sort of defect, and was no nearer than r²SCAN to other guests' measured barriers. A larger region or more virtual orbitals moved it by up to 0.03 eV in five simple closed-shell hops.", "doubts": ["Some of these results are doubtful; see the notes after them."], "barrier_eV": 1.26, "each_run_with_its_scf_and_rpa": ["67.0 minutes on 32 vCPUs, with 39 GiB", "66.8 minutes on 32 vCPUs, with 39 GiB"], "notes_on_the_results": {"doubts": ["The program warned of gap_may_close, as given below."]}}], "warnings_in_those_runs": {"gap_may_close": "In an SCF for embedding: The band gap may be spurious or overestimated because this calculation uses exact exchange with too few k-points.", "correlation_precision": "With these settings, the correlated method runs partly below double precision."}, "structures": {"about": "r²SCAN's places in the smaller cell, in Å, of the atoms near the change, at the minimum and then at the saddle, where like atoms are paired by nearness. The saddle needn't lie beside the minimum, so the arrows needn't show a single hop, and an atom's periodic image may be nearer to the guest than the place that is shown. A star marks CCSD(T)'s region.", "unit_cell_ang": [[3.169, 0.0, 0.0], [-1.585, 2.744, 0.0], [0.0, 0.0, 12.324]], "supercell_ang": [[9.507, 5.489, 0.0], [0.0, -10.978, 0.0], [0.0, 0.0, -12.324]], "atoms": ["Si* 0.00 0.00 0.00 → 0.00 -1.30 0.35", "S* -1.58 -0.91 1.53 → -1.70 -0.83 1.70", "S* 1.59 -0.91 1.53 → 1.70 -0.83 1.69", "S* 0.00 -1.85 -1.53 → 0.01 -2.00 -1.77", "S* -1.58 0.90 -1.53 → -1.57 0.85 -1.54", "S* 1.59 0.90 -1.53 → 1.59 0.85 -1.54", "S* 0.00 1.83 1.53 → 0.00 1.88 1.60", "S* 0.00 -3.67 1.55 → 0.00 -3.49 1.51", "Mo 0.00 -1.84 3.10 → 0.00 -1.74 3.22"]}, "run_times": ["r²SCAN single point, in the DFT code, 2 runs (73 atoms): 11 s each on 16 vCPUs (AMD EPYC).", "HSE06 single point, in the DFT code, 2 runs (73 atoms): 51 to 56 s each on 16 vCPUs (AMD EPYC).", "RPA+ single point on r²SCAN's orbitals, in the DFT code, 2 runs (73 atoms): 1,511 to 1,575 s each on 32 vCPUs (AMD EPYC).", "RPA+ single point on HSE06's orbitals, in the DFT code, 2 runs (73 atoms): 1,922 to 2,236 s each on 32 vCPUs (AMD EPYC).", "CCSD(T) within RPA+ single point on HSE06's orbitals, in the DFT code, 2 runs (73 atoms): 4,008 to 4,024 s each on 32 vCPUs (AMD EPYC)."]}